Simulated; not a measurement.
{"formula": "Cs2ThCl8", "space_group": "C2/m", "property": "Bader charges", "method": {"name": "r²SCAN+rVV10, with Bader's analysis of the density", "program": "our DFT code", "known_error": "In our tests on over 100 crystals, our DFT code's and VASP's mean charges of an element differed by 0.01 e in the median, and by about 0.3 e at most, in perchlorates, where our DFT code's match a calculation with all the electrons."}, "notes": ["Sites are numbered by element in the order of the structure's list, and are given only where an element's atoms differ by 0.05 e or more.", "A Bader charge is not an oxidation state: in a salt it's usually smaller, and in an alloy it also counts how the atoms share the space.", "Our own script averages the atoms' charges, and gives any maximum of the density on a bond between two like atoms of a non-metal or metalloid to those atoms.", "The values leave out spin–orbit coupling.", "The remaining notes are on the crystal's structure and ground state.", "The gap of a halide in r²SCAN+rVV10 is typically 25 to 35% too narrow, by our tests."], "caution": "The crystal's structure or ground state is in some doubt; see the notes after the results.", "structure": {"cell": {"a": 10.291, "b": 9.297, "c": 8.716, "beta": 112.5}, "sites": [["Cs", "4i", 0.2285, 0, 0.6305], ["Th", "2a", 0, 0, 0], ["Cl", "4i", 0.2701, 0, 0.0322], ["Cl", "4i", 0.4298, 0, 0.3782], ["Cl", "8j", 0.0561, 0.1916, 0.2499]], "relaxed_in": "r²SCAN+rVV10", "starting_structure": "a calculated one from the Alexandria database"}, "values": {"mean_charges_e": {"Cs": 0.89, "Th": 2.62, "Cl": -0.55}, "charges_of_unlike_sites_e": {"Cl1": -0.66, "Cl2": -0.08, "Cl3": -0.73}, "mean_basin_volumes_Å3": {"Cs": 38.9, "Th": 20.2, "Cl": 34.1}}, "ground_state": {"method": "r²SCAN+rVV10", "program": "our DFT code", "energy_above_hull_meV_per_atom": 67, "magnetic_order": "none"}, "notes_on_the_results": {"notes": ["The basins leave out 4% of the cell, where the density is under 0.001 electrons per bohr³.", "The remaining notes are on the crystal's structure and ground state.", "The crystal's relaxation moved far from the starting structure."]}, "run_times": {"this_property": ["Our DFT code, r²SCAN+rVV10 single point with Bader charges (11 atoms, 96 k-points): 7 s on 16 vCPUs (AMD EPYC)."]}}